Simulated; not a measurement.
{"formula": "Nb6AlSn", "space_group": "Amm2", "property": "electric field gradients and quadrupole couplings", "method": {"name": "r²SCAN", "program": "dft", "known_error": "In our tests on 74 crystals, 83 quadrupole couplings of various elements lay typically 10% from the measured ones, and within 25% four times in five, though small ones can be far off."}, "notes": ["The gradients are for atoms at rest. Vzz is the tensor's principal value of largest size. A coupling is the size of eQVzz/h, for the isotope's tabulated quadrupole moment Q (Stone, IAEA, INDC(NDS)-0833, 2021). A site's number counts its element's sites in the structure's order.", "Spin–orbit coupling is left out, which can move the gradients at and beside Sn. In our tests it moved some heavy elements' by next to nothing, and Bi's in Bi₂Se₃ by over half."], "caution": "Some of these results are doubtful; see the notes after them.", "values": {"sites": {"Nb1": {"Vzz_1e21_V_per_m2": -1.35, "asymmetry": 0.42, "isotope": "93Nb", "quadrupole_coupling_size_MHz": 10.4, "highest_NQR_line_MHz": 1.71}, "Nb2": {"Vzz_1e21_V_per_m2": 5.43, "asymmetry": 0.57, "isotope": "93Nb", "quadrupole_coupling_size_MHz": 42.0, "highest_NQR_line_MHz": 6.82}, "Nb3": {"Vzz_1e21_V_per_m2": -5.26, "asymmetry": 0.98, "isotope": "93Nb", "quadrupole_coupling_size_MHz": 40.7, "highest_NQR_line_MHz": 6.23}, "Nb4": {"Vzz_1e21_V_per_m2": 6.87, "asymmetry": 0.59, "isotope": "93Nb", "quadrupole_coupling_size_MHz": 53.1, "highest_NQR_line_MHz": 8.6}, "Al": {"Vzz_1e21_V_per_m2": 0.63, "asymmetry": 0.13, "Vzz_axis": "along c", "isotope": "27Al", "quadrupole_coupling_size_MHz": 2.22, "highest_NQR_line_MHz": 0.664}, "Sn": {"Vzz_1e21_V_per_m2": -0.91, "asymmetry": 0.1}}}, "structure": {"cell": {"a": 4.77, "b": 6.268, "c": 9.702}, "sites": [["Nb", "2a", 0, 0, 0], ["Nb", "2b", 0.5, 0, 0.265], ["Nb", "4d", 0, 0.2447, 0.2394], ["Nb", "4e", 0.5, 0.2387, 0.5269], ["Al", "2a", 0, 0, 0.4806], ["Sn", "2b", 0.5, 0, 0.7876]], "relaxed_in": "r²SCAN", "starting_structure": "a calculated one from the Alexandria database"}, "ground_state": {"method": "r²SCAN", "program": "dft", "energy_above_hull_meV_per_atom": 41, "magnetic_order": "none"}, "notes_on_the_results": {"notes": ["By Löwdin's projections, Al's p orbital along the axis of Vzz holds 0.78 electrons, and the two across it 0.85 each on average. These counts move charge from anions to cations, so they compare only between sites with like neighbours, and to about 0.03 electron. In our tests an imbalance of under 0.2 electron followed the gradient poorly.", "At Nb1, Nb2, Nb3, Nb4 and Sn, a coarser mesh of k-points may change the gradient by up to a quarter, or by 0.04 × 10²¹ V/m² where it is small.", "Where the asymmetry is near 1, Vzz's sign and axis say little.", "The remaining notes are on the crystal's structure and ground state.", "Another structure of this formula, one from the Materials Project in space group Pm-3, lies 18 meV per atom below the crystal."]}, "run_times": {"this_property": ["r²SCAN single point with electric field gradients, 2 runs (8 atoms): 27 s (1,408 k-points) and 29 s (2,592 k-points) on 16 vCPUs (Intel Xeon).", "r²SCAN single point (8 atoms, 672 k-points): 55 s on 4 vCPUs (Intel Xeon).", "Together these used 19 vCPU-minutes."]}}